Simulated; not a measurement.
{"formula": "La5Ga2Ge", "space_group": "I4/mcm", "property": "orbital make-up of the electronic states", "method": {"name": "r²SCAN, with Löwdin's projections of the states", "program": "our DFT code", "known_error": "In our tests on 61 crystals, our DFT code and VASP agreed within 0.05 eV on a centre and 1 point on a share nine times in ten, but another choice of orbitals often changes a share by 10 to 60% of itself, and typically moves a centre by 0.1 eV, or by 0.3 for an early metal's d and 0.7 for a metal's p."}, "notes": ["Our DFT code projects the states on free atoms' orbitals, made orthogonal by Löwdin's method, and our own script averages over energy, so counts and shares are approximate.", "The remaining notes are on the crystal's structure and ground state.", "r²SCAN can give a metal moments that are too large, or that the real one lacks, and can choose the wrong order."], "values": {"filled_shells": null, "shares_at_the_fermi_level_percent": null}, "structure": {"cell": {"a": 8.331, "c": 13.587}, "sites": [["La", "4c", 0, 0, 0], ["La", "16l", 0.1731, 0.6731, 0.1499], ["Ga", "8h", 0.3808, 0.8808, 0], ["Ge", "4a", 0, 0, 0.25]], "relaxed_in": "r²SCAN", "starting_structure": "a calculated one from the Alexandria database"}, "ground_state": {"method": "r²SCAN", "program": "our DFT code", "energy_above_hull_meV_per_atom": 19, "magnetic_order": "ferromagnetic"}, "notes_on_the_results": {"notes": ["A run for this analysis departs from the ground state's: a moment differs by 0.38 μB. So one of the two isn't converged, or they are in different states. For that reason its figures, which follow, don't count as the crystal's values. Filled states per atom, of the shells that this analysis covers, with their centre, and in brackets their mean energies around the 10% and the 90% mark: La 5d, 2.1 electrons at −1.36 eV (−4.90 to −0.18); La 4f, 0.1 electrons at −0.88 eV (−3.01 to −0.13); Ga 4s, 1.1 electrons at −5.76 eV (−6.59 to −4.24); Ga 4p, 2.1 electrons at −1.25 eV (−3.46 to −0.33); Ge 4s, 1.4 electrons at −7.85 eV (−8.03 to −7.33); Ge 4p, 3.0 electrons at −1.72 eV (−2.47 to −0.76). Energies are from the Fermi level, and states are counted down to −12 eV, or −17 for La 5d, Ga 4s, Ga 4p, Ge 4s and Ge 4p. A shell may have gaps between its marks, and a little weight in a distant band can pull either one far out. The d shell of La is wide enough to take in part of its neighbours' states, so its count can be too high. The f shell of La is empty in the free atom, so what is counted in it is mixed in from other states, and depends much on the projection.", "A run for this analysis departs from the ground state's: a moment differs by 0.38 μB. So one of the two isn't converged, or they are in different states. For that reason its figures, which follow, don't count as the crystal's values. States at the Fermi level, per eV and per atom of each element: La 5d 0.811, La 4f 0.076, Ga 4s 0.026, Ga 4p 0.344, Ge 4s 0.007 and Ge 4p 0.148. So the states there are 71% La 5d, 7% La 4f, 1% Ga 4s, 12% Ga 4p, 3% Ge 4p and 7% in other orbitals. The d shell of La is wide enough to take in part of its neighbours' states, so its share can be too high. The f shell of La is empty in the free atom, so its share depends much on the projection. All the states, of both spins, per eV and atom: 0.718 at the Fermi level. Below it they average 1.062 over 0.3 eV and 0.941 over 1.5 eV, and above it 0.942 and 1.091. Within 1.5 eV of the Fermi level, and averaged over about 0.1 eV, that density is highest (1.80) at the upper end of that range. It is lowest (0.70) at −1.35 eV."]}, "run_times": {"this_property": ["Our DFT code, r²SCAN single point with density of states, 4 runs (16 atoms, 10×10×10 k-mesh for the density of states, spin-polarised): from 93 s (6×6×6 k-mesh) to 4.2 min (8×8×8 k-mesh) on 16 vCPUs (AMD EPYC), summing to 12 min."]}}